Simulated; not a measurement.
{"formula": "Cs2As3", "space_group": "Fmmm", "property": "effective masses", "method": {"name": "r²SCAN+rVV10 without spin–orbit coupling or phonons, as the bare bands' conductivity masses, averaged over each edge's carriers at 300 K", "program": "The DFT code and BoltzTraP2 26.3.1", "known_error": "In our tests against HSE06 with spin–orbit coupling, r²SCAN's mean masses were 8% off for the electrons of 12 semiconductors and 13% off for the holes of nine, which were mostly too light."}, "notes": ["A carrier's mass is the harmonic mean over directions.", "The distance to the next band is the least at one k-point, among the states within 0.1 eV of the edge.", "Coordinates of k are in the reciprocal axes of the conventional cell."], "caution": "Some of these results are doubtful; see the notes after them.", "values": {"electron_mass_mₑ": 0.77, "electron_masses_by_direction_mₑ": {"along c": 0.43, "along b": 0.94, "along a": 1.9}, "electron_density_of_states_mass_mₑ": 1.3, "effective_density_of_conduction_states_at_300_K_per_cm3": 3.7e+19, "conduction_bottom_at": "zone-boundary point k = (0, 1, 0)", "distance_to_the_next_conduction_band_eV": 0.21, "hole_mass_mₑ": 0.71, "hole_masses_by_direction_mₑ": {"along b": 0.41, "along c": 0.86, "along a": 1.6}, "hole_density_of_states_mass_mₑ": 0.77, "effective_density_of_valence_states_at_300_K_per_cm3": 1.7e+19, "valence_top_at": "zone-boundary point k = (0, 1, 0)", "distance_to_the_next_valence_band_eV": 0.63}, "structure": {"cell": {"a": 9.569, "b": 10.469, "c": 15.51}, "sites": [["Cs", "8f", 0.25, 0.25, 0.25], ["Cs", "8h", 0, 0.2275, 0], ["As", "8i", 0, 0, 0.3455], ["As", "16n", 0.2149, 0, 0.4233]], "relaxed_in": "r²SCAN+rVV10", "starting_structure": "a calculated one from the Materials Project"}, "ground_state": {"method": "r²SCAN+rVV10", "program": "dft", "energy_above_hull_meV_per_atom": 0, "magnetic_order": "none"}, "notes_on_the_results": {"notes": ["HSE06 puts the conduction bottom at zone-boundary point k = (1, 0, 0), so the electrons' masses may differ from these.", "The remaining notes are on the crystal's structure and ground state.", "At its size, the gap in r²SCAN+rVV10 is typically 20 to 40% too narrow, by our tests, and can be under half the real one."]}, "run_times": {"this_property": ["r²SCAN+rVV10 single point with band energies, 6 runs (10 atoms, 75 k-points): from 8 s (bands at 32 k-points) to 21 s (bands at 320 k-points) on 16 vCPUs (AMD EPYC), summing to 82 s.", "r²SCAN+rVV10 single point with band energies (10 atoms, 75 k-points, bands at 1 k-point): 11 s on 4 vCPUs (AMD EPYC).", "BoltzTraP2, band interpolation and Boltzmann transport (10 atoms, 4 bands, 583 irreducible k-points): 17 s on 4 vCPUs (AMD EPYC).", "Together these used 24 vCPU-minutes."]}}